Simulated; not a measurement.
{"formula": "SrAlTcO5", "space_group": "C2/c", "property": "electric field gradients and quadrupole couplings", "method": {"name": "r²SCAN", "program": "dft", "known_error": "In our tests on 74 crystals, none a known magnet or with a U, 83 quadrupole couplings lay typically 10% from the measured ones, but small ones can be far off, and in four salts with nearly degenerate d orbitals Fe's Mössbauer splittings were mostly 1.6 to 3 times too large."}, "notes": ["The gradients are for atoms at rest. Vzz is the tensor's principal value of largest size. A coupling is the size of eQVzz/h, for the isotope's tabulated quadrupole moment Q (Stone, IAEA, INDC(NDS)-0833, 2021). A site's number counts its element's sites in the structure's order.", "The gradients are those of the magnetic state, whose order, uneven filling of the orbitals or slight distortion can give a site a gradient or an asymmetry that the structure's symmetry forbids. Where it makes a site's atoms differ, the largest is given. An NQR line leaves out the hyperfine field of that order, which would split it.", "The remaining notes are on the crystal's structure and ground state.", "r²SCAN can choose the wrong magnetic order, or give one to a crystal that really has none."], "caution": "The crystal's structure or ground state is in some doubt; see the notes after the results.", "values": {"sites": {"Sr": {"Vzz_1e21_V_per_m2": 9.43, "asymmetry": 0.38, "isotope": "87Sr", "quadrupole_coupling_size_MHz": 69.5, "highest_NQR_line_MHz": 11.5}, "Al": {"Vzz_1e21_V_per_m2": 0.7, "asymmetry": 0.01, "Vzz_axis": "at 40° to its shortest bond (to O)", "isotope": "27Al", "quadrupole_coupling_size_MHz": 2.5, "highest_NQR_line_MHz": 0.749}, "Tc": {"Vzz_1e21_V_per_m2": 3.51, "asymmetry": 0.66, "isotope": "99Tc", "quadrupole_coupling_size_MHz": 10.9, "highest_NQR_line_MHz": 1.76}, "O1": {"Vzz_1e21_V_per_m2": 3.4, "asymmetry": 0.23, "isotope": "17O", "quadrupole_coupling_size_MHz": 2.11, "highest_NQR_line_MHz": 0.626}, "O2": {"Vzz_1e21_V_per_m2": 5.6, "asymmetry": 0.42, "isotope": "17O", "quadrupole_coupling_size_MHz": 3.46, "highest_NQR_line_MHz": 1.01}, "O3": {"Vzz_1e21_V_per_m2": 5.48, "asymmetry": 0.36, "isotope": "17O", "quadrupole_coupling_size_MHz": 3.4, "highest_NQR_line_MHz": 0.994}}}, "structure": {"cell": {"a": 6.821, "b": 9.091, "c": 7.267, "beta": 114.56}, "sites": [["Sr", "4e", 0, 0.3316, 0.25], ["Al", "4e", 0, 0.6894, 0.25], ["Tc", "4a", 0, 0, 0], ["O", "4e", 0, 0.0505, 0.25], ["O", "8f", 0.0954, 0.2039, 0.6015], ["O", "8f", 0.1996, 0.4343, 0.9063]], "relaxed_in": "r²SCAN", "starting_structure": "a calculated one from the Alexandria database"}, "ground_state": {"method": "r²SCAN", "program": "dft", "energy_above_hull_meV_per_atom": 60, "magnetic_order": "antiferromagnetic"}, "notes_on_the_results": {"notes": ["By Löwdin's projections, Al's p orbital along the axis of Vzz holds 0.41 electrons, and the two across it 0.42 each on average. These counts move charge from anions to cations, so they compare only between sites with like neighbours, and to about 0.03 electron. In our tests an imbalance of under 0.2 electron followed the gradient poorly.", "The remaining notes are on the crystal's structure and ground state.", "Without a U, the gap in r²SCAN of a compound with moments on an open d shell can be several times too narrow."]}, "run_times": {"this_property": ["r²SCAN single point with electric field gradients (32 atoms, 96 k-points, spin-polarised): 35 s on 16 vCPUs (Intel Xeon).", "r²SCAN single point (32 atoms, 96 k-points, spin-polarised): 48 s on 16 vCPUs (Intel Xeon).", "Together these used 22 vCPU-minutes."]}}